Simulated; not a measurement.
{"material": "amorphous Al₄₆K₂₅Si₁₆Sr₁₃ oxide", "nominal_atomic_percent": {"Al": 20.31, "K": 11.04, "O": 55.85, "Si": 7.06, "Sr": 5.74}, "how_its_cells_were_made": "The learned potential PET-MAD-S 1.6 cooled 6 melts of about 101 atoms (starting temperature 3500 to 4200 K) at 77 to 91 K/ps, with its pressure corrected to DFT's, to 45% of their starting temperature, and then to 300 K in a few ps. VASP, in r²SCAN+rVV10 without spin, then relaxed each glass's atoms and volume at 0 K. Springs kept the hot anions from pairing. So fast a quench leaves more disorder than a real glass has, and the composition may really crystallise or unmix.", "cell": "Number 1 of 6. One cell's values scatter about the glass's.", "atoms_in_the_cell": {"Al": 21, "K": 11, "O": 57, "Si": 7, "Sr": 6}, "structure": {"method": "A learned potential's quench, last relaxed in r²SCAN+rVV10 by our DFT code.", "cubic_cell_side_angstrom": 11.378, "positions_angstrom": {"Al": [[3.0, 0.53, 2.08], [2.19, 5.61, 3.83], [10.49, 9.41, 7.31], [0.72, 8.4, 3.34], [9.78, 9.02, 10.23], [0.89, 2.35, 7.72], [8.7, 4.86, 3.92], [4.74, 5.9, 5.37], [0.68, 11.03, 3.77], [11.18, 6.07, 2.25], [9.62, 3.25, 8.89], [3.92, 1.77, 8.53], [1.95, 7.1, 0.32], [8.74, 4.92, 1.34], [6.66, 8.3, 6.08], [7.59, 8.73, 8.96], [10.86, 5.9, 10.53], [9.44, 7.54, 4.97], [8.16, 2.74, 6.03], [2.6, 4.22, 6.25], [0.31, 10.89, 1.02]], "K": [[8.63, 8.97, 1.99], [3.37, 0.32, 5.6], [7.04, 11.22, 4.81], [0.89, 2.9, 11.26], [7.67, 0.58, 8.49], [7.27, 5.3, 8.37], [4.16, 8.28, 3.06], [5.82, 3.26, 3.35], [6.36, 6.99, 0.73], [3.83, 4.68, 1.34], [1.22, 11.25, 9.57]], "O": [[3.46, 5.72, 6.61], [5.96, 2.86, 0.11], [10.87, 10.96, 6.7], [4.48, 11.13, 2.72], [8.2, 8.34, 10.57], [10.09, 5.96, 0.73], [5.28, 7.52, 5.33], [3.95, 5.4, 3.85], [10.65, 0.6, 4.28], [1.22, 5.69, 10.85], [10.47, 7.99, 6.32], [4.94, 0.42, 8.1], [7.56, 4.99, 11.18], [5.89, 9.89, 6.54], [11.01, 2.19, 8.93], [8.88, 1.14, 6.13], [0.92, 7.51, 1.68], [5.9, 4.71, 5.98], [1.88, 7.27, 4.15], [3.75, 2.06, 1.46], [1.38, 6.81, 8.18], [10.8, 7.56, 9.83], [1.94, 0.85, 3.44], [8.0, 8.57, 4.94], [5.26, 0.29, 0.25], [7.12, 0.1, 2.24], [8.36, 3.19, 4.36], [9.09, 5.85, 5.26], [1.84, 8.37, 10.4], [7.2, 7.69, 7.64], [1.31, 5.02, 2.41], [3.68, 6.99, 0.33], [7.64, 5.45, 2.62], [0.6, 9.26, 8.24], [3.73, 2.04, 10.25], [10.09, 4.65, 2.8], [8.14, 2.75, 9.8], [6.18, 9.77, 9.18], [9.2, 9.55, 8.57], [0.05, 9.95, 2.51], [6.45, 2.24, 6.23], [0.08, 2.12, 6.15], [11.2, 1.15, 1.44], [1.37, 9.67, 4.6], [8.97, 3.61, 7.29], [10.67, 10.14, 11.17], [5.77, 9.33, 1.28], [4.79, 3.3, 8.09], [1.61, 3.96, 7.68], [3.85, 3.02, 5.73], [10.53, 7.42, 3.49], [2.34, 1.41, 7.9], [8.5, 3.13, 1.03], [2.13, 10.98, 0.83], [10.2, 4.83, 9.38], [1.42, 4.57, 5.04], [3.75, 9.4, 8.18]], "Si": [[5.75, 10.87, 1.68], [10.44, 0.87, 5.88], [7.5, 3.38, 11.14], [0.9, 7.98, 9.15], [5.13, 10.18, 7.96], [5.27, 3.31, 6.52], [4.69, 1.81, 0.14]], "Sr": [[4.07, 9.38, 10.79], [0.48, 2.9, 3.56], [3.04, 5.4, 9.07], [10.92, 5.47, 6.91], [2.4, 8.22, 6.37], [9.08, 1.37, 2.45]]}}, "density": {"method": "The volume that VASP's r²SCAN+rVV10 gave after the learned potential's quench.", "known_error": "It was 4% from the measured density (root mean square) in 45 oxide glasses and dense films.", "g_per_cm3": 2.97}, "thermal_conductivity": {"method": "Calculated by the harmonic theory of Allen and Feldman, in r²SCAN+rVV10 without spin, by our plane-wave PAW DFT code. That relaxed the cell's atoms again at its volume, to 0.003 eV/Å, and found its force constants by perturbation theory, at 500 eV and Γ. They were interpolated to 4×4×4 wavevectors, with the long-ranged forces of the Born charges. A mode's diffusivity sums its couplings to the others by the heat flux, and we gave that sum's delta function a Gaussian's standard deviation of 1.2 meV, which is four spacings of the lower half of the modes. The modes have Bose–Einstein statistics, and the structure is frozen at every temperature. Anharmonicity, the long free paths of sound waves, any electrons' heat and a film's interfaces are left out.", "known_error": "It usually reads low, and it failed its check on films. For about 55 bulk oxide glasses at room temperature, it gave a median 0.8 of the measured value, and 0.65 to 1.1 for eight in ten. About a quarter of those were measured as diffusivities, which we multiplied by our own heat capacities. For 19 oxide and nitride films the median was 0.8 too, but that range was 0.5 to 1.6, and it predicted the changes between one laboratory's films no better than assuming none. In–Zn and In–Ga–Zn oxides read 0.45 to 0.75, and no oxide of Hf or Zr could be checked. Other temperatures are nearly unchecked, and the cold values can be much lower still, as Si₃N₄'s was at 100 K.", "at_300_k_w_per_m_k": 0.768, "along_x_y_and_z_at_300_k_w_per_m_k": [0.816, 0.739, 0.749], "by_temperature_w_per_m_k": {"100 K": 0.417, "150 K": 0.559, "200 K": 0.654, "250 K": 0.72, "300 K": 0.768, "400 K": 0.83, "500 K": 0.865, "600 K": 0.887}}, "dielectric_response": {"method": "Perturbation theory in r²SCAN+rVV10 by our DFT code, on a shifted 2×2×2 mesh, with the ions' part from the harmonic modes at Γ. One soft mode can dominate that part in a cell.", "known_error": "These weren't themselves checked against measurements. In 356 oxide cells both constants were a median 2% above those of a method in VASP, whose static constant erred by about 25% against measured oxides. That one was 1.6 to 1.8 times too high for five of nine films with much La or Zr, and only 0.4 to 0.6 of the four highest measured constants, those of Nb₂O₅, SrTa₂O₆, LaLuO₃ and a bismuth borate.", "electronic_dielectric_constant": 2.56, "static_dielectric_constant": 7.9, "mean_born_charges_e": {"Al": 2.5, "K": 1.18, "O": -1.76, "Si": 2.94, "Sr": 2.39}}, "run_times": ["r²SCAN+rVV10 relaxation, perturbation theory with a field and Allen–Feldman sums in our DFT code (102 atoms): 540 s on 16 vCPUs (AMD EPYC)."]}